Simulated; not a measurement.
{"subject": "Diffusion of one Ru adatom on Hf(0001)", "series": ["Adatoms on Hf(0001), in which the adatom changes", "Ru adatoms on metals' close-packed faces, in which the substrate's metal changes"], "substrate": "The cell has Hf₆₄ and one adatom, in 12.64 × 12.64 Å at 60°, and is 22.8 Å high. It was cut from the hcp crystal (a = 3.160 Å in PBEsol, and r²SCAN+rVV10's c/a of 1.577), with close-packed rows along x, and its lowest 32 atoms are held. The clean slab was relaxed in each semilocal method, also from one random shake, which found nothing lower by over 0.02 eV. No other reconstruction was tried, whatever the real face does.", "method": {"PBEsol": "Plane-wave PAW in the DFT code, with a cutoff of 420 eV (the middle of a smooth one), 3 × 3 k-points centred on Γ, Gaussian smearing of 0.15 eV extrapolated to zero, and a dipole correction. Sites and saddles were run without spin, unless a test of each found a lower magnetic state. Each site and saddle is converged to 0.03 eV/Å on DFT's own forces, and each saddle's DFT curvature along its path is negative or nearly zero, unless a doubt says otherwise. Forces had an SCF tolerance of 1e-6 eV an atom, which is looser than the default. Each energy had the default, and the program's search for lower electronic states. In a magnetic slab that search keeps the order of the slab's moments.", "r²SCAN+rVV10": "Converged in the same way at its own lattice constant (+0.8%), with a cutoff of 450 eV. Its points began at PBEsol's, and it had no search of its own for other sites or paths.", "RPBE": "Converged in the same way at its own lattice constant (+2.3%), with a cutoff of 420 eV. Its points began at PBEsol's, and it had no search of its own for other sites or paths.", "search": "The learned potential PET-MAD-S v1.6.0 and then PET-OMAD-S v1.0.0, corrected to this case's 16 PBEsol points, proposed the structures. From 6 unlike places it found 1 site and traced 1 path between sites, and 1 exchange with one surface atom, of which DFT followed the lowest if it came within about 0.6 eV of the hops. Every energy here is DFT's, but which sites a saddle joins, and the stability of each point in other directions, rest on that corrected potential. An exchange that DFT didn't follow can still end far below the adatom's lowest site.", "left_out": "The energies have no zero-point or thermal part, and no spin–orbit coupling. The cell is neutral, and the surface has no defects but those named."}, "known_errors": ["Against 87 measured barriers on flat faces, mostly of metals, r²SCAN+rVV10's median error is 26% (0.08 eV), more often too high than too low, which misses our mark of 20%. Between cases that share an adatom or a substrate and differ by over 0.1 eV, it has the right order in 169 of 186 pairs, with a mean error of 47% of the mean difference. The measurements have errors too, and those of different laboratories sometimes differ severalfold. On the 67 that all three have, the median errors are 25% in r²SCAN+rVV10, 26% in PBEsol and 19% in RPBE.", "Against 26 measured adsorption energies of metal atoms, nearly all on metals, r²SCAN+rVV10's median error is 26% (0.53 eV; always guessing the measured median gives 15%), and it binds too strongly in 21. That misses our mark of 10%.", "A harder search from other starts, begun on another potential, was made for 24 random cases of this sort. It changed none of 31 barriers by over 0.03 eV, and 2 more had a value in only one of the searches. Rearranged structures are only met by chance, and it met one over 0.1 eV below the usual search's lowest in 1 of those cases. In one its lowest site was 1.6 eV (20%) higher.", "In 15 random cases on flat metals, two more layers with a finer k-mesh and more vacuum changed barriers by a mean of 0.01 eV (2% of their mean size) and at most 0.03 eV, and adsorption energies by a mean of 0.04 eV (1% or less of their mean size) and at most 0.14 eV. In 1 case the larger cell gave no barrier. In one more the two cells' lowest sites were unlike structures, 2.8 eV apart.", "In 11 random cases on flat metals, a wider cell changed barriers by a mean of 0.01 eV (3% of their mean size) and at most 0.07 eV, and adsorption energies by a mean of 0.04 eV (1% of their mean size) and at most 0.11 eV. In one more the two cells' lowest sites were unlike structures, 1.1 eV apart."], "meanings": "An adsorption energy is from the clean slab and the free atom, and is negative where the atom binds. A barrier for hopping is the highest saddle on the lowest route that was found from the adatom's lowest site to a copy of it, less that site's energy. A structure counts as rearranged, and not as a site, if an atom of the slab has left its place, or if the adatom lies over 2 Å below where it would touch the slab from above (by covalent radii).", "doubts": ["Some of these results are doubtful; see the notes after them."], "energies_eV": {"barrier for hopping, in the easiest direction": {"PBEsol": 0.381, "r²SCAN+rVV10": 0.244, "RPBE": 0.29}, "adsorption energy": {"PBEsol": -7.692, "r²SCAN+rVV10": -6.545, "RPBE": -6.224}}, "agreement_between_methods": ["The barrier for hopping spans 0.137 eV among these 3 methods, or 45% of their mean size.", "The adsorption energy spans 1.468 eV among these 3 methods, or 22% of their mean size.", "They agree on the sign of each energy that more than one of them gives."], "rates_per_second": {"about": "At 25, 100, 250 and 400 °C, for crossing one copy of that saddle from the site that its barrier counts from, by transition-state theory with no tunnelling or recrossing. Every method takes PBEsol's prefactors, which treat the adatom alone, on a held slab, as a quantum harmonic oscillator. The prefactors haven't been checked against measurements, and an error of 0.1 eV in a barrier changes a rate 49-fold at 25 °C and 5.6-fold at 400 °C.", "hopping, in the easiest direction": {"prefactor": "3.9e12, 3.9e12, 3.9e12, 3.9e12 (from vibrations of 3.1, 3.1 and 6.4 THz at the site, and 2.6 and 6.0 THz across the saddle)", "PBEsol": "1.4e6, 2.8e7, 8.3e8, 5.4e9", "r²SCAN+rVV10": "2.9e8, 2.0e9, 1.7e10, 5.7e10", "RPBE": "4.9e7, 4.7e8, 6.2e9, 2.6e10", "fastest_over_slowest": "2.1e2, 71, 21, 11"}}, "routes_in_PBEsol": {"barrier for hopping, in the easiest direction": "Routes of this height span the whole plane. On the corrected potential one of them has 1 move, of 3.2 Å, and advances by (-1.6, -2.7) Å."}, "sites_and_saddles_in_PBEsol": {"lowest site": {"place": "an fcc hollow (above no atom of the second layer)", "nearest_neighbours_A": "3 Hf at 2.47", "height_over_the_clean_slab's_outermost_atom_A": 1.7, "most_displaced_atom_of_the_slab": "Hf, by 0.07 Å", "adatom's_Hirshfeld_moment_muB": 0.0, "change_in_the_work_function_eV": -0.03, "atoms_around_the_adatom_A": "Ru 0.00 0.00 0.00; Hf -1.55 0.90 -1.70; Hf 0.00 -1.79 -1.70; Hf 1.55 0.90 -1.70; Hf -3.12 -1.80 -1.65; Hf 0.00 3.61 -1.65; Hf 3.13 -1.80 -1.65"}, "saddle of the hop": {"energy_over_the_lowest_site_eV": 0.381, "place": "an hcp hollow (above an atom of the second layer)", "nearest_neighbours_A": "1 Hf at 2.47, 1 Hf at 2.50, 1 Hf at 2.51", "height_over_the_clean_slab's_outermost_atom_A": 1.71, "most_displaced_atom_of_the_slab": "Hf, by 0.10 Å", "adatom's_Hirshfeld_moment_muB": 0.0, "change_in_the_work_function_eV": -0.02, "adatom's_rough_share_of_the_motion_along_the_path": 0.59, "atoms_around_the_adatom_A": "Ru 0.00 0.00 0.00; Hf 0.01 1.74 -1.75; Hf -1.55 -0.99 -1.69; Hf 1.57 -0.99 -1.68; Hf -3.16 1.75 -1.65; Hf 3.19 1.76 -1.65; Hf 0.01 -3.77 -1.67; Hf 0.01 -0.09 -4.16"}}, "clean_surface": {"work_function_eV": {"PBEsol": 4.44, "r²SCAN+rVV10": 4.34, "RPBE": 4.19}, "top_layer's_d_band_centre_from_the_Fermi_level_eV": {"PBEsol": {"Hf": 1.63}}, "largest_Hirshfeld_moment_of_an_atom_muB": {"PBEsol": 0.0, "r²SCAN+rVV10": 0.88, "RPBE": 0.59}}, "free_atom": {"moment_muB": {"PBEsol": 4.0, "r²SCAN+rVV10": 4.0, "RPBE": 4.0}}, "notes_on_the_results": {"doubts": ["For the saddle of the hop, the program warned in r²SCAN+rVV10 that a lower magnetic order may exist.", "The clean slab is magnetic in r²SCAN+rVV10 (up to 0.88 μB on an atom) and RPBE (up to 0.59 μB on an atom), but not in PBEsol. That magnetism may be an error of the functional, which its values then carry."]}, "run_times": ["r²SCAN+rVV10 relaxation of a bulk metal in the DFT code (2 atoms): 16 s on 8 vCPUs (AMD EPYC).", "r²SCAN+rVV10 relaxation of a clean slab (64 atoms): 4,021 s on 16 vCPUs (AMD EPYC).", "PBEsol relaxation of a bulk metal in the DFT code (2 atoms): 10 s on 8 vCPUs (AMD EPYC).", "PBEsol relaxation of a clean slab, 2 runs (64 atoms): 178 to 655 s each on 16 vCPUs (AMD EPYC).", "search for sites and paths on the learned potential PET-MAD-S v1.6.0 (65 atoms): 259 s on 8 vCPUs (AMD EPYC).", "PBEsol single points that steer the search in the DFT code, 3 runs (65 atoms): 323 to 428 s each on 16 vCPUs (Intel Xeon).", "search for sites and paths on the learned potential PET-OMAD-S v1.0.0, corrected to the DFT points so far, 3 runs (65 atoms): 85 to 141 s each on 8 vCPUs (AMD EPYC, Intel Xeon).", "PBEsol points that settle a minimum, and its search for lower states, in the DFT code, 2 runs (65 atoms): 960 to 1,007 s each on 16 vCPUs (AMD EPYC, Intel Xeon).", "PBEsol points that settle a saddle, and its search for lower states, in the DFT code (65 atoms): 1,602 s on 16 vCPUs (Intel Xeon).", "PBEsol single point of a clean slab, with the search for lower states, in the DFT code (64 atoms): 679 s on 16 vCPUs (AMD EPYC).", "PBEsol states of a free atom in the DFT code (1 atoms): 14 s on 8 vCPUs (AMD EPYC).", "PBEsol single points for the adatom's vibrations in the DFT code, 2 runs (65 atoms): 379 to 433 s each on 16 vCPUs (AMD EPYC, Intel Xeon).", "r²SCAN+rVV10 single point of a clean slab, with the search for lower states, in the DFT code (64 atoms): 1,339 s on 16 vCPUs (AMD EPYC).", "r²SCAN+rVV10 states of a free atom in the DFT code (1 atoms): 40 s on 8 vCPUs (AMD EPYC).", "r²SCAN+rVV10 points that settle a minimum, and its search for lower states, in the DFT code (65 atoms): 7,835 s on 16 vCPUs (AMD EPYC).", "r²SCAN+rVV10 points that settle a saddle, and its search for lower states, in the DFT code (65 atoms): 4,143 s on 16 vCPUs (Intel Xeon).", "RPBE relaxation of a bulk metal in the DFT code (2 atoms): 22 s on 8 vCPUs (AMD EPYC).", "RPBE relaxation of a clean slab, 2 runs (64 atoms): 407 to 859 s each on 16 vCPUs (AMD EPYC).", "RPBE single point of a clean slab, with the search for lower states, in the DFT code (64 atoms): 857 s on 16 vCPUs (AMD EPYC).", "RPBE states of a free atom in the DFT code (1 atoms): 16 s on 8 vCPUs (AMD EPYC).", "RPBE points that settle a minimum, and its search for lower states, in the DFT code (65 atoms): 2,621 s on 16 vCPUs (AMD EPYC).", "convergence of a site or saddle in the DFT code, with no result as it ran out of memory: 1,686 s on 16 vCPUs (Intel Xeon).", "RPBE points that settle a saddle, and its search for lower states, in the DFT code (65 atoms): 1,395 s on 32 vCPUs (AMD EPYC)."]}